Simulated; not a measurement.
{"material": "amorphous Ge₄₀Te₄₃S₁₇", "nominal_atomic_percent": {"Ge": 40.0, "S": 17.0, "Te": 43.0}, "how_its_cells_were_made": "A learned potential (a NEP) cooled 6 melts of about 100 atoms (starting temperature 1200 K) at 0.7 K/ps, under 0.3 GPa, and another, PET-MAD, annealed them. VASP, in r²SCAN+rVV10 without spin, then relaxed each glass's atoms and volume at 0 K. The melts were cooled under a load, which was chosen to bring six trial glasses near their measured densities. So fast a quench leaves more disorder than a real glass has, and the composition may really crystallise or unmix.", "cell": "Number 1 of 6. One cell's values scatter about the glass's.", "atoms_in_the_cell": {"Ge": 40, "S": 17, "Te": 43}, "structure": {"method": "A learned potential's quench, last relaxed in r²SCAN+rVV10 by our DFT code.", "cubic_cell_side_angstrom": 14.491, "positions_angstrom": {"Ge": [[10.62, 13.88, 9.41], [14.07, 6.89, 8.56], [9.14, 9.05, 1.08], [5.8, 8.43, 3.53], [4.06, 12.09, 3.44], [9.14, 6.62, 10.66], [0.92, 9.2, 14.3], [3.72, 3.46, 11.67], [5.51, 0.0, 6.9], [9.97, 5.76, 12.92], [7.73, 10.45, 12.51], [10.51, 5.55, 2.33], [4.51, 10.65, 6.45], [12.64, 13.12, 10.6], [11.06, 7.03, 7.85], [10.14, 2.51, 11.33], [1.37, 6.26, 11.73], [1.05, 10.9, 10.9], [13.4, 12.57, 4.57], [12.38, 11.66, 6.73], [11.66, 1.58, 3.64], [11.71, 5.78, 5.6], [5.81, 2.67, 5.55], [7.72, 9.33, 7.2], [13.68, 4.31, 6.18], [10.13, 0.47, 12.64], [2.68, 6.84, 5.71], [4.83, 10.23, 14.16], [1.63, 7.67, 2.59], [0.14, 12.39, 7.59], [8.05, 5.81, 5.29], [0.19, 9.73, 5.48], [3.37, 1.66, 0.45], [1.07, 1.2, 2.96], [7.79, 10.66, 10.04], [3.24, 0.66, 10.16], [8.25, 12.79, 1.04], [0.73, 11.78, 1.7], [1.62, 3.78, 8.78], [7.1, 3.15, 13.87]], "S": [[1.31, 0.85, 0.64], [12.41, 9.51, 6.33], [3.13, 10.33, 4.62], [3.99, 1.43, 6.01], [5.82, 8.69, 5.8], [2.25, 9.66, 1.65], [6.04, 11.82, 13.03], [11.96, 6.77, 3.62], [13.57, 4.55, 8.46], [13.75, 10.62, 3.45], [13.96, 10.84, 14.42], [7.22, 1.48, 6.86], [0.53, 7.52, 4.57], [0.89, 13.14, 5.62], [8.63, 4.78, 14.43], [9.04, 7.53, 6.43], [10.07, 5.31, 9.09]], "Te": [[9.83, 3.9, 5.28], [12.09, 3.19, 1.48], [7.67, 6.66, 2.82], [2.77, 4.2, 0.56], [3.05, 12.39, 14.41], [12.95, 10.5, 10.79], [14.48, 3.81, 2.84], [13.24, 14.19, 2.48], [4.46, 3.13, 9.24], [10.9, 1.93, 8.92], [1.85, 4.25, 5.7], [5.95, 8.72, 9.35], [2.46, 9.08, 12.16], [4.62, 1.16, 12.66], [7.34, 8.16, 13.73], [8.63, 13.52, 11.03], [7.63, 3.15, 11.2], [0.09, 14.36, 9.27], [9.45, 0.29, 4.24], [6.25, 2.9, 2.96], [12.63, 14.31, 12.91], [0.22, 6.8, 0.59], [6.57, 6.14, 10.36], [5.8, 5.12, 6.47], [6.2, 10.69, 2.21], [1.79, 13.19, 12.02], [4.86, 13.31, 9.07], [11.91, 4.08, 12.39], [4.64, 5.35, 13.24], [13.03, 1.77, 5.9], [3.9, 6.51, 3.16], [6.2, 12.64, 5.19], [5.08, 0.57, 2.14], [9.92, 9.03, 9.94], [1.12, 3.31, 11.63], [11.14, 7.32, 0.21], [1.68, 10.43, 8.4], [9.97, 12.35, 3.12], [13.36, 7.21, 11.17], [9.02, 0.96, 0.41], [2.34, 6.4, 9.15], [9.84, 11.26, 13.91], [10.0, 12.29, 7.46]]}}, "density": {"method": "The volume that VASP's r²SCAN+rVV10 gave after the learned potential's quench.", "known_error": "It was about 4% under the measured density in 32 chalcogenide glasses and films.", "g_per_cm3": 4.88}, "thermal_conductivity": {"method": "Calculated by the harmonic theory of Allen and Feldman, in r²SCAN+rVV10 without spin, by our plane-wave PAW DFT code. That relaxed the cell's atoms again at its volume, to 0.003 eV/Å, and found its force constants by perturbation theory, at 300 eV and Γ. They were interpolated to 4×4×4 wavevectors, with the long-ranged forces of the Born charges. A mode's diffusivity sums its couplings to the others by the heat flux, and we gave that sum's delta function a Gaussian's standard deviation of 0.38 meV, which is four spacings of the lower half of the modes. The modes have Bose–Einstein statistics, and the structure is frozen at every temperature. Anharmonicity, the long free paths of sound waves, any electrons' heat and a film's interfaces are left out.", "known_error": "It usually reads low, and it failed its check on changes. For about 35 chalcogenide glasses and films at room temperature, it gave a median of about 0.75 of the measured value, and 0.6 to 1.15 for eight in ten. Most bulk selenides read about 0.7, as did Ge₂Sb₂Te₅, the best-measured film, while one laboratory's films and two Te-rich glasses mostly read high. It followed the changes among bulk Ge–Ga–Se glasses, but among like tellurides it did worse than assuming none. Other temperatures are unchecked, and many such glasses soften or crystallise below 600 K.", "at_300_k_w_per_m_k": 0.142, "along_x_y_and_z_at_300_k_w_per_m_k": [0.117, 0.147, 0.162], "by_temperature_w_per_m_k": {"100 K": 0.13, "150 K": 0.137, "200 K": 0.14, "250 K": 0.141, "300 K": 0.142, "400 K": 0.143, "500 K": 0.143, "600 K": 0.144}}, "dielectric_response": {"method": "Perturbation theory in r²SCAN+rVV10 by our DFT code, on one shifted k-point, with the ions' part from the harmonic modes at Γ. One soft mode can dominate that part in a cell.", "known_error": "These weren't checked against measurements, and defect levels in a quenched cell's gap can inflate them. In 99 chalcogenide cells the electronic constant was a median 6% above that of a method in VASP, and the static one 9%. In this cell, the program warned that the k-points may be too few for this response.", "electronic_dielectric_constant": 16.6, "static_dielectric_constant": 27.9, "mean_born_charges_e": {"Ge": 2.22, "S": -2.15, "Te": -1.21}}, "run_times": ["r²SCAN+rVV10 relaxation, perturbation theory with a field and Allen–Feldman sums in our DFT code (100 atoms): 942 s on 16 vCPUs (AMD EPYC)."]}